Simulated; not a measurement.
{"formula": "TlSr4Al2O9", "space_group": "I4/mmm", "property": "relaxed structure and formation energy", "method": {"name": "r²SCAN", "program": "dft", "known_error": "On oxides and halides in our tests, it missed measured formation enthalpies by 0.07 eV per atom and volumes by 1% on average. Its competing phases and elements may have used any of our builds. Put on one zero, their energies agreed within 0.13 meV per atom in nine of ten, but about one magnetic run in fifty ended in another state."}, "notes": ["A learned potential took the relaxation's first steps, and DFT finished it. No distortion of lower symmetry was looked for, except any that an order of spins or orbitals brings, so the crystal may be unstable against one.", "The values with spin–orbit coupling rest on a further run, with no atom moved and the spins started along c. All the others leave it out.", "The hull is built from a list of measured and predicted phases of these elements, in the same method. Most of those were relaxed by a learned potential and then loosely by DFT, which in a few left the potential's cell as it was.", "Without spin–orbit coupling, which lowers free atoms of Tl, Pb, Bi and Po, the cohesive energy is too high.", "The states at the Fermi level are averaged over about 0.1 eV.", "A label such as Sr1 counts that element's sites, in the structure's order.", "The formation energy is relative to hcp Tl, fcc Sr (ferromagnetic in r²SCAN, unlike the real metal; the moments lower that metal by about 8 meV per Sr atom), fcc Al and O₂ molecules.", "Without a U, r²SCAN can turn an insulating oxide or halide with moments into a metal.", "r²SCAN can give a metal moments that are too large, or that the real one lacks, and can choose the wrong order."], "caution": "Some of these results are doubtful; see the notes after them.", "structure": {"cell": {"a": 3.67, "c": 31.285}, "sites": [["Tl", "2a", 0, 0, 0], ["Sr", "4e", 0, 0, 0.2928], ["Sr", "4e", 0, 0, 0.4169], ["Al", "4e", 0, 0, 0.153], ["O", "2b", 0, 0, 0.5], ["O", "4e", 0, 0, 0.0655], ["O", "4e", 0, 0, 0.2119], ["O", "8g", 0, 0.5, 0.1435]], "relaxed_in": "r²SCAN", "before_relaxation": {"source": "a guess, made by putting other elements into another crystal's structure, and relaxing or resizing it with learned potentials", "space_group": "Fmm2", "cell": {"a": 5.2, "b": 31.02, "c": 5.213}, "sites": [["Tl", "4a", 0, 0, 0], ["Sr", "8c", 0, 0.082, 0.4844], ["Sr", "8c", 0, 0.2065, 0.4849], ["Al", "8c", 0, 0.1514, 0.985], ["O", "4a", 0, 0, 0.4639], ["O", "8c", 0, 0.0669, 0.9803], ["O", "8c", 0, 0.2112, 0.9849], ["O", "16e", 0.25, 0.1433, 0.235]]}}, "values": {"formation_energy_eV_per_atom": -2.721, "energy_above_hull_meV_per_atom": 11, "cohesive_energy_eV_per_atom": 5.35, "band_gap_eV": 0.0, "states_at_fermi_level_per_eV_per_atom": 0.23, "unenhanced_sommerfeld_coefficient_mJ_per_K2_per_mol_of_atoms": 0.54, "density_g_per_cm3": 5.93, "volume_Å3_per_atom": 13.17, "magnetic_order": "ferromagnetic", "kind_of_order_is_decided_in_this_method": false, "net_moment_μB_per_formula_unit": 0.46, "formation_energy_with_spin_orbit_eV_per_atom": -2.717, "band_gap_with_spin_orbit_eV": 0.0, "states_at_fermi_level_with_spin_orbit_per_eV_per_atom": 0.23, "dimensions_of_bonding": 3, "is_polar": false, "nearest_neighbours_Å": {"Al–O": 1.84, "Tl–O": 2.05, "Sr–O": 2.53}, "neighbours": {"Tl": "6 O (2 at 2.05 and 4 at 2.59 Å, the nearest two 180° apart)", "Sr1 and Sr2": "9 O at 2.53 to 2.71 Å", "Al": "6 O (1 at 1.84, 4 at 1.86 and 1 at 2.74 Å) [AlO₅ square pyramid]", "O1": "4 Tl at 2.59 Å and 2 Sr at 2.60 Å", "O2": "1 Tl at 2.05 Å, 4 Sr at 2.65 Å and 1 Al at 2.74 Å", "O3": "1 Al at 1.84 Å and 5 Sr (1 at 2.53 and 4 at 2.60 Å)", "O4": "2 Al at 1.86 Å (162° apart) and 4 Sr (2 at 2.63 and 2 at 2.71 Å)"}, "shortest_distances_of_other_pairs_Å": {"Sr–Al": 3.1, "Tl–Tl": 3.67, "Sr–Sr": 3.67, "Al–Al": 3.67, "Tl–Sr": 3.67}, "lowest_mixture_of_other_formulas": [{"formula": "Sr10Al6O19", "space_group": "C2/c", "share_of_atoms": 0.398, "formation_energy_eV_per_atom": -3.199, "structure_is_from": "the Materials Project"}, {"formula": "Tl2Sr2O5", "space_group": "Cmc2_1", "share_of_atoms": 0.281, "formation_energy_eV_per_atom": -1.826, "structure_is_from": "the Materials Project"}, {"formula": "Sr3Al4O9", "space_group": "P-1", "share_of_atoms": 0.227, "formation_energy_eV_per_atom": -3.296, "structure_is_by_analogy": true}, {"formula": "SrO2", "space_group": "C2/c", "share_of_atoms": 0.094, "formation_energy_eV_per_atom": -2.097, "structure_is_from": "OQMD"}], "energy_above_that_mixture_meV_per_atom": 11}, "notes_on_the_results": {"notes": ["The crystal's relaxation began in space group Fmm2 with 16 atoms in the primitive cell, and ended within 0.03 Å of the higher symmetry of space group I4/mmm.", "Through its 6 O, Tl shares edges with 4 Tl and 8 Sr, and corners with 4 Tl (Tl–O–Tl 180°) and 2 Al. Through its 9 O, Sr1 shares faces with 5 Sr and 4 Al, edges with 4 Sr, and corners with 8 Sr and 1 Al. Through its 9 O, Sr2 shares faces with 5 Sr and 4 Al, edges with 4 Tl, and corners with 9 Sr. Through its 6 O, Al shares faces with 8 Sr, and corners with 1 Tl, 1 Sr and 4 Al (Al–O–Al 162°).", "The SrO₂ in the mixture lies 9 meV per atom below a measured form, which is in space group I4/mmm (COD 1010114).", "Another structure of this formula, one built by analogy with a form of TlSr₄Fe₂O₉, in space group Fmm2, is level with the crystal, and has nearly the same volume.", "The magnetic order is undecided, since the lowest states are too close to rank with confidence.", "Its Fermi level lies about 0.6 eV below a gap of about 1.6 eV, with 1 hole between them for every 16 atoms."]}, "run_times": {"relaxation_and_ground_state": ["The learned potential PET-MAD, first guess at the structure, which DFT may not use (16 atoms): 9 s on 4 vCPUs (AMD EPYC).", "r²SCAN single point, 2 runs (16 atoms): 35 s (49 k-points, spin-polarised) and 40 s (160 k-points, light settings) on 4 vCPUs (Intel Xeon).", "r²SCAN single point, 6 runs (spin-polarised, light settings): from 19 s (16 atoms, 200 k-points) to 62 s (32 atoms, 100 k-points) on 16 vCPUs (Intel Xeon), summing to 3.8 min.", "r²SCAN relaxation, 8 runs: from 22 s (16 atoms, 200 k-points, 6 steps) to 1.9 min (32 atoms, 100 k-points, spin-polarised, 4 steps) on 16 vCPUs (Intel Xeon), summing to 9.5 min.", "r²SCAN single point with band energies (16 atoms, 400 k-points, bands at 221 k-points, spin-polarised): 2.5 min on 16 vCPUs (Intel Xeon).", "r²SCAN single point with density of states (16 atoms, 81 k-points, 648-point k-mesh for the density of states, spin-polarised): 52 s on 16 vCPUs (Intel Xeon).", "r²SCAN+SOC single point with density of states (16 atoms, 81 k-points, 648-point k-mesh for the density of states): 1.9 min on 16 vCPUs (Intel Xeon).", "Together these used 5.0 vCPU-hours."]}}